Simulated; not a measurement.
{"formula": "Ba3UTe7", "space_group": "Imm2", "property": "magnetic ground state among collinear orders", "method": {"name": "r²SCAN+rVV10", "program": "dft", "known_error": "On compounds of Ce, Yb and the actinides in our tests, it told rightly whether a magnet has a net moment or is an antiferromagnet in 29 of 41, and gave moments to 30 of 43 that have no magnetic order. Its competing phases and elements may have used any of our builds. Put on one zero, their energies agreed within 0.13 meV per atom in nine of ten, but about one magnetic run in fifty ended in another state."}, "notes": ["The moments are spins alone, and a site's is that within a sphere whose radius is about 0.4 of its atom's shortest bond.", "A label such as Te1 counts that element's sites, in the structure's order.", "The values with spin–orbit coupling rest on a further run, with no atom moved and the spins started along c. All the others leave it out. A small change in an actinide's spin doesn't show that the coupling matters little.", "The polarisation is averaged over about 0.1 eV.", "A partly filled 5f shell has several states in r²SCAN, and a calculation can end in one that is up to 0.1 eV per atom above the lowest, with another gap and another ranking of the magnetic orders. In our tests, r²SCAN's volumes for metals with moments on uranium ran from 4% too small to 7% too large.", "The moments on uranium are the spins alone, without the orbital moment, which opposes the spin and is usually as large or larger. The real moments on uranium, and their order, may be quite different, and in many such metals they vanish.", "r²SCAN+rVV10 can give a metal moments that are too large, or that the real one lacks, and can choose the wrong order."], "caution": "Some of these results are doubtful; see the notes after them.", "structure": {"cell": {"a": 6.204, "b": 13.156, "c": 10.137}, "sites": [["Ba", "2a", 0, 0, 0], ["Ba", "4d", 0, 0.261, 0.2885], ["U", "2b", 0, 0.5, 0.9068], ["Te", "2a", 0, 0, 0.3492], ["Te", "4c", 0.2749, 0, 0.6921], ["Te", "4d", 0, 0.2674, 0.9448], ["Te", "4d", 0, 0.3954, 0.6135]], "relaxed_in": "r²SCAN+rVV10", "starting_structure": "a calculated one, made by putting other elements into a structure from the Materials Project or the Crystallography Open Database and relaxing it with the learned potential PET-OMat"}, "values": {"magnetic_order": "ferromagnetic", "kind_of_order_is_decided_in_this_method": false, "net_moment_μB_per_formula_unit": 2.0, "magnetisation_T": 0.056, "site_moments_μB": {"U": 2.14, "Te1": -0.05, "Te3": -0.05}, "with_spin_orbit": {"sizes_of_spin_moments_μB": {"U": 1.96}, "net_spin_moment_μB_per_formula_unit": 1.92}, "without_it_on_the_same_k_points": {"sizes_of_spin_moments_μB": {"U": 2.14}, "net_spin_moment_μB_per_formula_unit": 2.0}, "list_of_orders_from_another_structure_or_filling": [{"order": "spins opposed in all of the U–U pairs at 6.13 Å and half at 8.83 Å", "energy_meV_per_magnetic_atom": -39}, {"order": "spins opposed in none of the U–U pairs at 6.13 Å and half at 8.83 Å", "energy_meV_per_magnetic_atom": -1.9}, {"order": "spins opposed in none of the U–U pairs at 6.13 Å and all at 8.83 Å", "energy_meV_per_magnetic_atom": -1.9}, {"order": "parallel spins", "energy_meV_per_magnetic_atom": 0}]}, "ground_state": {"method": "r²SCAN+rVV10", "program": "dft", "energy_above_hull_meV_per_atom": 39}, "notes_on_the_results": {"notes": ["By their coarse meshes of k-points, the list's energies can be several meV off.", "The magnetic order is undecided, since an order that lay near or below parallel spins in rougher runs has no final run on this structure. The values are for the lowest that has one. The pairs that Te bridges at over 140° are U–Te–U at 6.20 Å (159°).", "This is the lowest state found from five collinear starts. The list's distances and energies, per U, are from rougher runs with fewer k-points, on the structure to which parallel spins first relaxed. With the two compared states relaxed and with the full k-points, the best other state lies 5.1 meV per U higher. The list leaves out the state without moments, which lies at +1059.", "Parallel spins gain 60 meV per U by a distortion that changes the crystal's symmetry, to which an opposed order led. Much of that gain may come from another filling of the f orbitals, and not from the atoms' moves.", "A distortion to a lower symmetry strains the crystal by up to 0.2% and shifts atoms by up to 0.01 Å, which is averaged out in the structure that is given.", "Another order, which lay 1.9 meV per U below parallel spins in the rougher runs, has no final run on this state's structure. So their lead may be smaller.", "The list is from before parallel spins gained 60 meV per U, so its differences hold much of that gain, and aren't couplings of the spins.", "The minority spin has a gap of 0.37 eV, with the Fermi level within 0.05 eV of its upper edge. DFT can miss strong correlation in the 5f bands of uranium, so the real states at the Fermi level may be quite different.", "The ground state's bands, in r²SCAN+rVV10, touch or overlap only slightly, and that functional can close a real gap.", "Spin–orbit coupling takes the ground state's density of states at the Fermi level from 0.04 to 0.12 per eV per atom."]}}